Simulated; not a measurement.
{"step": "Ta(NH3)Cl2* → Ta(NH2)Cl2* + H*", "face": "ε-TaN(10-11)", "about": "Part of a network of reactions for the thermal atomic layer deposition of TaN on itself. The slab was cut from the crystal at rev-vdW-DF2's lattice (a = 5.210, c = 2.913 Å), and is 9.2 Å thick, with its lowest 58% of atoms held and N outermost. In rev-vdW-DF2 it had the lowest surface energy of 12 endings with the film's own formula, of 4 low-index faces that aren't polar, each in its smallest cell. In rev-vdW-DF2's tests of this slab with Cl, CO and an adatom, a finer k-mesh than the energies' moved an energy of adsorption by up to 0.02 eV (0.7%), a wider cell (where the site was the same) by 0.006 eV (0.3%), and more held layers by 0.03 eV (1.1%), where the percentages are of those energies' mean size. Vibrations are taken on a rigid slab, so by the reduced mass the stretch of a bond to one of its N, other than H's, can be a quarter or more too low. The film is taken to be this form of the crystal, though it may grow in another, or be amorphous.", "method": "Plane-wave PAW DFT in our DFT code. rev-vdW-DF2 made the structures and vibrations, from starts that learned potentials proposed, and r²SCAN+rVV10, optB88-vdW and RPBE are single points on those structures. optB88-vdW is close kin to rev-vdW-DF2, so their agreement shows little, and RPBE has no dispersion, so it binds large fragments too weakly. A star marks what is adsorbed. Each fragment is alone in its cell on a clean face, where a film that grows is crowded and rough. Energies are electronic, with no zero-point energy unless they say so. The slab is Ta48N48, with its lowest 56 atoms held, in a cell of 1.12 nm² by 25 Å, with a dipole correction. Its k-mesh is 2×2 shifted for structures and 3×3 shifted for energies, which are extrapolated from a Gaussian smearing of 0.2 eV. Each energy had a search for lower electronic states. rev-vdW-DF2's also tested for a magnet, and the other methods have spin only where it found one. Wavenumbers are with the slab held still, so by the reduced mass the stretch of a bond to one of its atoms is too low, by up to about half where that atom is much the lighter. Reactants and products are each at their lowest found, and apart, from runs that aren't among those timed here. Atoms count as bonded within 1.22 times the sum of their covalent radii plus 0.1 Å, and hollows of different stacking aren't told apart.", "search": "The learned potential PET-MAD began 18 scans and 40 guesses with the bonds half made, and refined the lowest, which it also tried at 24 other places. Another learned potential climbed from 32 copies of the lowest tops. DFT tried 3 of the lowest paths, and a lower one may exist. Moves between sites and conformers are taken to be faster than the step. One calculator jumped between all these structures, which is the likely cause of any warning on its trajectory's energy.", "known_errors": ["Against 15 barriers of small molecules on Ru, Rh, Ir and NiAl, derived from measurements (three are those of functionals that match molecular beams, one of them RPBE), the mean absolute error was 0.41 eV (46% of the mean size) in rev-vdW-DF2, 0.50 (55%) in r²SCAN+rVV10, 0.35 (39%) in optB88-vdW and 0.16 (18%) in RPBE. On average rev-vdW-DF2 put the 7 from the gas 0.56 eV (77%) too low, the 5 splittings on the surface 0.29 eV (31%) too low and the 3 recombinations 0.28 eV (22%) too high. In rev-vdW-DF2, 29 differences between them of over 0.2 eV (0.87 on average) were 58% off, and 86% had the right sign. So rev-vdW-DF2 missed our pass mark (0.2 eV and 25%, with differences under 50% off and 85% right in sign). RPBE met it. Trends between faces are barely tested. No measured case had a halogen, a precursor or a large ligand, or was on Mo or a silicide.", "In all 26 whole reactions that were checked against tabulated enthalpies (of metal halides, carbonyls and RuO₄), all four methods put the way from the gaseous precursor to the film too far uphill, by a mean 1.6 to 1.9 eV a molecule (47% to 57% of the mean size). Their spread doesn't show this error, and how it's shared among the steps is unknown.", "A random 162 steps were searched again on PET-MAD alone, about three times as hard and from another seed. In rev-vdW-DF2 its top was over 0.1 eV lower (about 14% of a typical barrier) in 24, and that much higher in 11. Only 10 of the lower ones were converged saddles that lead to the products, and those were at most 0.5 eV lower.", "As a test of the program alone, VASP made r²SCAN+rVV10 single points on the same structures for 1099 steps of smaller fragments without spin. Its barriers differed from our DFT code's by a mean 0.004 eV (0.6% of their mean size), and by at most 0.03."], "outcome": "The top is a saddle that was converged on DFT's forces, with a negative curvature along its mode. DFT relaxations from its two sides gave the structures before and after it. Those could stop at 0.05 eV/Å, so either may be a shelf and no true minimum.", "top_above_the_reactants_eV": {"rev-vdW-DF2": 0.7, "r²SCAN+rVV10": 0.68, "optB88-vdW": 0.74, "RPBE": 0.84, "range": "0.16 eV, 22% of their mean size (0.06 eV without RPBE)"}, "reaction_energy_eV": {"rev-vdW-DF2": -1.38, "r²SCAN+rVV10": -1.47, "optB88-vdW": -1.41, "RPBE": -1.19, "range": "0.28 eV, 21% of their mean size (0.09 eV without RPBE)", "signs": "agree"}, "rates": {"about": "By transition-state theory, at kT/h over the highest in free energy of the top and the two sides, with no tunnelling, diffusion or count of equivalent paths. Where two fragments meet, a constant is per site, and is to be multiplied by both coverages. The adsorbate's atoms vibrate harmonically on a rigid slab, with imaginary modes and those under 50 cm⁻¹ raised to that, which understates the entropy of what is loosely bound.", "°C": [200, 300, 400], "forward": {"rev-vdW-DF2_zero_point_change_to_the_top_eV": -0.17, "rev-vdW-DF2_prefactor_over_the_top_at_300_°C_per_s": "1.7e+12", "log10_rate_constant_per_s": {"rev-vdW-DF2": [6.5, 7.5, 8.2], "r²SCAN+rVV10": [6.7, 7.7, 8.4], "optB88-vdW": [6.1, 7.2, 7.9], "RPBE": [5.0, 6.3, 7.2], "range": [1.7, 1.4, 1.2], "range_without_RPBE": [0.6, 0.5, 0.5]}}, "backward": {"rev-vdW-DF2_zero_point_change_to_the_top_eV": -0.05, "rev-vdW-DF2_prefactor_over_the_top_at_300_°C_per_s": "1.1e+13", "log10_rate_constant_per_s": {"rev-vdW-DF2": [-8.7, -4.8, -2.1], "r²SCAN+rVV10": [-9.5, -5.5, -2.7], "optB88-vdW": [-9.4, -5.4, -2.6], "RPBE": [-8.1, -4.4, -1.7], "range": [1.4, 1.1, 1.0], "range_without_RPBE": [0.8, 0.7, 0.6]}}}, "in_rev-vdW-DF2": {"apart": {"Ta(NH3)Cl2*": "Ta to 2 N and 4 Ta; Cl to 1 Ta", "Ta(NH2)Cl2*": "Ta to 2 N and 4 Ta; Cl to 1 Ta; N to 1 Ta", "H*": "H to 2 Ta"}, "along_the_path": {"before": {"eV_against_the_top_on_the_structures_mesh": -0.69, "parting_N4–H7_Å": 1.03, "bonded": "Ta to 2 N and 4 Ta; Cl to 1 Ta"}, "top": {"eV_against_the_top_on_the_structures_mesh": 0.0, "parting_N4–H7_Å": 1.36, "bonded": "Ta to 2 N and 4 Ta; Cl to 1 Ta; N to 1 Ta; H to 1 N and 1 Ta"}, "after": {"eV_against_the_top_on_the_structures_mesh": -1.03, "parting_N4–H7_Å": 2.55, "bonded": "Ta to 2 N and 4 Ta; Cl to 1 Ta; N to 1 Ta; H to 1 N"}}, "at_the_top": {"bonds_to_the_slab_Å": {"Ta1–N(s)": [2.0, 2.16], "Ta1–Ta(s)": [2.83, 3.1, 3.18, 3.44], "Cl2–Ta(s)": [2.49], "N4–Ta(s)": [2.64], "H7–N(s)": [1.28], "H7–Ta(s)": [2.16]}, "own_bonds_Å": {"Ta1–Cl2": 2.52, "Ta1–Cl3": 2.35, "Ta1–N4": 2.26, "N4–H5": 1.03, "N4–H6": 1.03}, "bader_charge_e": 0.5, "bader_charges_e": {"Ta1": 1.8, "Cl2": -0.62, "Cl3": -0.61, "N4": -1.24, "H5": 0.36, "H6": 0.37, "H7": 0.45}, "work_function_eV": {"clean": 4.28, "with_it": 4.47}, "d_band_centre_of_the_bonded_atoms_when_clean_eV": 0.95, "largest_move_of_a_slab_atom_Å": 0.14, "wavenumbers_cm-1": "1335i 49 75 89 116 125 169 189 221 275 336 370 397 520 696 803 1237 1459 1554 3298 3375", "structure_Å": "Ta1 0.00 0.00 1.11; Cl2 2.35 0.16 2.01; Cl3 -0.85 -0.64 3.21; N4 0.11 2.18 1.68; H5 1.01 2.45 2.12; H6 -0.59 2.22 2.44; H7 -0.48 3.21 1.02; Ta(s) -1.50 0.21 -1.28; Ta(s) 0.49 -2.44 -0.86; Ta(s) 0.49 2.78 -0.86; N(s) 0.58 0.74 -0.83; Ta(s) 2.68 0.11 -0.46; N(s) -1.04 -1.38 0.11; N(s) -1.07 3.81 0.06"}}, "run_times": ["a search for a fragment's poses with the learned potential PET-MAD (103 atoms): 659 s on 16 vCPUs (Intel Xeon).", "a search for a step's saddles with the learned potential PET-MAD (103 atoms): 978 s on 16 vCPUs (AMD EPYC).", "rev-vdW-DF2 search for a saddle and its ends in our DFT code, with the learned potential PET-MAD choosing the steps (103 atoms): 1,742 s on 16 vCPUs (AMD EPYC).", "rev-vdW-DF2 relaxation of a slab in our DFT code (96 atoms): 72 s on 16 vCPUs (AMD EPYC).", "rev-vdW-DF2 single point on a slab in our DFT code, with a search for lower electronic states, 3 runs (96 to 103 atoms): 51 to 2,131 s each on 16 vCPUs (Intel Xeon).", "r²SCAN+rVV10 single point on a slab in our DFT code, with a search for lower electronic states, 2 runs (96 to 103 atoms): 392 to 514 s each on 16 vCPUs (Intel Xeon).", "optB88-vdW single point on a slab in our DFT code, with a search for lower electronic states, 2 runs (96 to 103 atoms): 78 to 309 s each on 16 vCPUs (AMD EPYC, Intel Xeon).", "RPBE single point on a slab in our DFT code, with a search for lower electronic states, 2 runs (96 to 103 atoms): 153 to 174 s each on 16 vCPUs (Intel Xeon).", "searches for saddles and their ends with a learned potential, and not DFT (103 atoms): 15 s on one shared H100.", "rev-vdW-DF2 force constants of an adsorbate by finite differences in our DFT code, 2 runs (103 atoms): 393 to 816 s each on 16 vCPUs (AMD EPYC, Intel Xeon)."]}